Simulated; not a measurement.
{"formula": "Ba3BiAs", "space_group": "Cmmm", "property": "Bader charges", "method": {"name": "r²SCAN+rVV10, with Bader's analysis of the density", "program": "our DFT code", "known_error": "In our tests on over 100 crystals, our DFT code's and VASP's mean charges of an element differed by 0.01 e in the median, and by about 0.3 e at most, in perchlorates, where our DFT code's match a calculation with all the electrons."}, "notes": ["A Bader charge is not an oxidation state: in a salt it's usually smaller, and in an alloy it also counts how the atoms share the space.", "Our own script averages the atoms' charges, and gives any maximum of the density on a bond between two like atoms of a non-metal or metalloid to those atoms.", "Electrons between the atoms, as in an electride, count as an atom's unless the density has a maximum there.", "The values leave out spin–orbit coupling."], "caution": "The crystal's structure or ground state is in some doubt; see the notes after the results.", "values": {"mean_charges_e": {"Ba": 1.25, "Bi": -1.84, "As": -1.91}, "mean_basin_volumes_Å3": {"Ba": 33.9, "Bi": 65.5, "As": 51.1}}, "structure": {"cell": {"a": 11.194, "b": 16.397, "c": 4.761}, "sites": [["Ba", "4i", 0, 0.3454, 0], ["Ba", "8q", 0.189, 0.1177, 0.5], ["Bi", "2a", 0, 0, 0], ["Bi", "2c", 0.5, 0, 0.5], ["As", "4e", 0.25, 0.25, 0]], "relaxed_in": "r²SCAN+rVV10", "starting_structure": "a calculated one from the Alexandria database"}, "ground_state": {"method": "r²SCAN+rVV10", "program": "our DFT code", "energy_above_hull_meV_per_atom": 98, "magnetic_order": "none"}, "notes_on_the_results": {"notes": ["The remaining notes are on the crystal's structure and ground state.", "The crystal lies 98 meV per atom above another structure of this formula, one from our own calculations in space group Pnma.", "The ground state's bands, in r²SCAN+rVV10, touch or overlap only slightly, and that functional can close a real gap."]}, "run_times": {"this_property": ["Our DFT code, r²SCAN+rVV10 single point with Bader charges (10 atoms, 210 k-points): 21 s on 16 vCPUs (Intel Xeon)."]}}